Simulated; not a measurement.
{"formula": "InGa2Sn2", "space_group": "I4/mmm", "property": "Mössbauer parameters", "of": {"nucleus": "119Sn"}, "method": {"name": "r²SCAN", "program": "dft", "known_error": "In our tests its isomer shifts missed 27 measured ones by 0.12 mm/s on average, and its splittings were typically a quarter off, and too large for tin(II)."}, "notes": ["The parameters are for atoms at rest. Velocities are for the γ ray of 23.87 keV. The splitting has the sign of eQVzz, for the excited level's tabulated quadrupole moment Q of −132 mb (Stone, IAEA, INDC(NDS)-0833, 2021).", "The isomer shift is against CaSnO₃ or SnO₂, from the density at the nucleus by a straight line that is fitted to the measured shifts of 27 sites. How well it ranks similar crystals hasn't been tested.", "Spin–orbit coupling is left out, which can move the gradients at and beside In and Sn. In our tests it moved some heavy elements' by next to nothing, and Bi's in Bi₂Se₃ by over half.", "The remaining notes are on the crystal's structure and ground state.", "r²SCAN puts grey tin, the reference for Sn, about 0.1 eV per atom too far below white tin, the metal (against the real difference in Mehl et al., arXiv:2010.07168). So a metal's formation energy can be about 0.1 eV too high for each Sn atom, as our fit to measured intermetallics also finds, with a wide scatter. That changes its energy above the hull only where elemental Sn is a competing phase."], "structure": {"cell": {"a": 4.854, "c": 10.775}, "sites": [["In", "2a", 0, 0, 0], ["Ga", "4e", 0, 0, 0.3865], ["Sn", "4d", 0, 0.5, 0.25]], "relaxed_in": "r²SCAN", "starting_structure": "a calculated one from the Alexandria database"}, "values": {"sites": {"Sn": {"isomer_shift_mm_per_s": 2.53, "quadrupole_splitting_mm_per_s": 0.66, "Vzz_1e21_V_per_m2": -8.01, "asymmetry": 0, "Vzz_axis": "along c"}}}, "ground_state": {"method": "r²SCAN", "program": "dft", "energy_above_hull_meV_per_atom": 126, "magnetic_order": "none"}, "notes_on_the_results": {"notes": ["By Löwdin's projections, Sn's valence shell holds 1.44 s and 2.33 p electrons, of which the p orbital along the axis of Vzz holds 0.85 electrons, and the two across it 0.74 each on average. These counts move charge from anions to cations, so they compare only between sites with like neighbours, and to about 0.03 electron. In our tests an imbalance of under 0.2 electron followed the gradient poorly. In a few test crystals an s electron was worth about +3.6 mm/s of shift, and a p electron −0.4."]}, "run_times": {"this_property": ["r²SCAN single point with electric field gradients, 2 runs (5 atoms): 39 s (1,600 k-points) and 47 s (3,200 k-points) on 4 vCPUs (Intel Xeon).", "r²SCAN single point (5 atoms, 800 k-points): 31 s on 4 vCPUs (Intel Xeon).", "Together these used 7.8 vCPU-minutes."]}}